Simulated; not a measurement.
{"material": "amorphous InGaZnO₄", "defect": "holes trapped by the film itself, singly and as a closed-shell pair", "method": "These results are calculated by density functional theory, in the hybrid HSE06 unless a key names another functional. The film is modelled by 6 periodic cells, with no surface, which were chosen from 8 for a low energy and a wide gap. First the learned potential PET-MAD-S 1.6 quenched them from the melt at about 60 K/ps, with springs to keep hot anions from pairing. r²SCAN then aged each by keeping whichever of over 100 local disturbances lowered it, and r²SCAN+rVV10 relaxed it to zero stress. Plain r²SCAN then relaxed its atoms once more. Each site is one cell, with the deepest trap that was found in it at each charge. A pair can lie elsewhere than a single carrier, or switch several bonds, so U needn't be one trap's. Our plane-wave PAW DFT code relaxed each charge at fixed volume and spin, first in r²SCAN (500 eV) from distorted starts and from the neighbouring charges' structures, and then in HSE06 (450 eV) from the best of those, at the k-point (¼, ¼, ¼), with Γ too for the band edges. Spin–orbit coupling and zero-point motion are left out. Charged cells have Kumagai and Oba's correction, and vertical levels that of Gake et al., both in our own code, with the film's dielectric constants from perturbation theory in r²SCAN, at Γ in one to three of its cells.", "known_error": "In our tests, mostly on vacancies, H and main-group guests in oxides and nitrides, a site's thermodynamic level in HSE06 moved by 0.05 eV in VASP at the same structures (root mean square), by 0.2 in a cell four times as large, and by 0.2 with 60% more starts, which moved a mean of six sites by 0.1. Most hardly moved, and a few by 1 eV or more. Those starts moved HSE06's vertical levels by 0.4 eV, and formation energies in both HSE06 and r²SCAN by 0.2, apart from two sites in Si₃N₄. Where we compared them, HSE06's gaps of such cells lay from about 1.5 eV under measured ones (SiO₂ and AlN) to about 1 over (Nb₂O₅), so whether a level near an edge is in a real film's gap isn't settled.", "check_against_measurements": "In HSE06, eleven vertical levels in amorphous oxides were 0.9 eV from measured absorption, photoemission and detrapping energies (root mean square), which misses our bar of 0.6, though an absorption also has the attraction that these leave out. The error in a change was 1.2 eV, against 2.1 for predicting none. HSE06's thermodynamic levels in two silicate glasses failed against redox potentials in melts: under 80% of pairs were in order, and changes were worse than predicting none. A melt compensates each charge and these cells don't, and the errors follow the defect's charge, by about 1 eV for each unit.", "definitions": "A level is the Fermi level at which two relaxed charges are equal in energy, whatever barrier lies between them. A vertical level keeps the atoms of its first charge, and has no attraction between electron and hole. Each method's edges are its own highest filled and lowest empty levels of the same cell with nothing added. They can be tail states, and they and the film's own traps can lie on the miscoordinated atoms that a fast quench leaves. U is the level at which a charge gains an electron less that at which it loses one. A carrier counts as spread if under about half of it lies in a sphere of 15 atoms' volume. So small a cell can't hold a shallow, hydrogen-like state. A state with no unpaired electron is spin-restricted. Each method has its own state of each charge, which is the lowest that it found, except that one with a spread carrier has to be 0.7 eV lower to count. Charges that weren't tried can be lower, as the film itself can trap further carriers. A bond is any contact within 0.45 Å of the covalent radii's sum that no third atom bridges at over 80°. An atom's spin or share is that in its Voronoi cell.", "charges_tried": ["+2", "+1", "0"], "site": "1 of 6", "the_host_cells_atoms_by_number_of_bonds_in_r2scan": {"Ga": {"4": 6, "5": 8, "6": 1}, "In": {"5": 6, "6": 9}, "O": {"2": 1, "3": 20, "4": 38, "5": 1}, "Zn": {"4": 11, "5": 3, "6": 1}}, "structure_before_relaxing_made_from_the_r2scan_host": {"lattice_angstrom": [[10.942, -0.154, -0.306], [-0.154, 10.827, 0.158], [-0.302, 0.157, 10.75]], "positions_angstrom": {"Ga1": [3.92, 10.62, 8.98], "Ga2": [4.67, 2.75, 1.48], "Ga3": [8.18, 0.43, 5.32], "Ga4": [5.01, 9.77, 6.33], "Ga5": [0.41, 10.18, 9.8], "Ga6": [4.98, 7.7, 8.51], "Ga7": [7.88, 6.59, 10.1], "Ga8": [2.89, 10.76, 1.01], "Ga9": [5.82, 5.01, 3.67], "Ga10": [0.45, 5.38, 10.34], "Ga11": [8.26, 3.6, 6.56], "Ga12": [8.92, 6.56, 2.73], "Ga13": [6.26, 7.88, 3.9], "Ga14": [7.44, 6.81, 6.64], "Ga15": [8.37, 9.06, 1.46], "In16": [-0.2, 1.94, 5.29], "In17": [5.55, 2.37, 5.08], "In18": [5.66, 10.84, 2.97], "In19": [5.35, 5.43, 0.11], "In20": [1.69, 7.91, 7.05], "In21": [1.86, 0.28, 6.72], "In22": [2.35, 1.67, 3.27], "In23": [3.07, 6.03, 2.58], "In24": [0.12, 4.09, 2.6], "In25": [2.75, 7.51, -0.29], "In26": [2.45, 4.02, 5.53], "In27": [0.57, 8.9, 2.4], "In28": [7.82, 9.44, 8.82], "In29": [8.68, 3.73, 10.2], "In30": [10.15, 1.23, 0.97], "O31": [9.84, 9.07, 9.24], "O32": [10.08, 5.34, 3.38], "O33": [4.79, 6.64, 4.02], "O34": [7.09, 9.92, 10.76], "O35": [3.82, 6.34, 9.24], "O36": [3.52, 3.52, 7.54], "O37": [9.29, 3.31, 8.1], "O38": [1.39, 9.42, 11.23], "O39": [9.79, 8.13, 3.26], "O40": [4.58, 4.26, 5.17], "O41": [9.6, 5.67, 9.81], "O42": [1.33, 4.12, 9.21], "O43": [6.87, 3.57, 4.03], "O44": [8.33, 0.29, 7.45], "O45": [0.33, 1.56, 7.42], "O46": [2.93, 1.9, 1.26], "O47": [1.66, 6.07, 0.93], "O48": [4.3, 7.04, 1.15], "O49": [4.81, 9.42, 4.46], "O50": [6.53, 3.07, 7.01], "O51": [3.78, 11.0, 7.17], "O52": [2.11, 4.25, 3.4], "O53": [8.77, 2.26, 5.42], "O54": [2.21, -0.34, 2.62], "O55": [9.93, 10.03, 1.48], "O56": [2.04, 1.89, 5.3], "O57": [8.43, 5.36, 6.09], "O58": [6.29, 0.52, 5.81], "O59": [7.02, 4.96, 10.36], "O60": [2.82, 0.84, 9.75], "O61": [5.72, 6.28, 7.21], "O62": [6.14, 7.41, 10.08], "O63": [4.22, 3.69, 10.53], "O64": [6.76, 8.94, 2.45], "O65": [2.45, 5.96, 6.43], "O66": [1.06, 6.87, 9.0], "O67": [7.18, 8.17, 5.47], "O68": [4.83, 4.52, 2.15], "O69": [5.95, 9.24, 7.88], "O70": [6.26, 1.79, 1.43], "O71": [7.18, 6.3, 3.23], "O72": [4.48, 1.68, 3.42], "O73": [1.47, 9.47, 5.53], "O74": [0.13, 1.08, 10.25], "O75": [8.47, 7.42, 11.72], "O76": [7.66, 0.65, 3.5], "O77": [-0.36, 7.47, 6.56], "O78": [9.75, 10.63, 5.23], "O79": [3.97, 8.96, 9.68], "O80": [1.44, 9.65, 8.36], "O81": [11.18, 1.84, 2.84], "O82": [5.44, 1.08, 9.13], "O83": [4.58, 10.18, 1.33], "O84": [0.31, 4.06, 5.92], "O85": [2.0, 7.68, 3.3], "O86": [8.15, 7.33, 8.29], "O87": [9.11, 3.06, 1.6], "O88": [3.84, 8.24, 6.88], "O89": [8.72, 1.49, -0.64], "O90": [0.32, 3.55, 0.58], "Zn91": [0.23, 3.51, 7.78], "Zn92": [1.79, 2.4, -0.31], "Zn93": [9.68, 1.3, 8.42], "Zn94": [5.19, 4.44, 7.19], "Zn95": [7.72, 2.47, 2.73], "Zn96": [6.65, 0.99, 10.67], "Zn97": [2.66, 5.19, 8.29], "Zn98": [6.65, 1.21, 7.69], "Zn99": [10.31, 8.85, 5.02], "Zn100": [5.57, 8.6, 0.63], "Zn101": [10.29, 5.62, 5.32], "Zn102": [4.0, 2.49, 9.1], "Zn103": [2.89, 9.17, 4.14], "Zn104": [4.2, 6.64, 5.83], "Zn105": [10.15, 7.34, 8.29]}}, "gap_in_hse06_ev": 2.77, "gap_in_r2scan_ev": 1.57, "levels": [{"charges": "+2/+1", "above_valence_edge_in_hse06_ev": 1.32, "below_conduction_edge_in_hse06_ev": 1.45, "above_valence_edge_in_r2scan_ev": 0.1}, {"charges": "+1/0", "above_valence_edge_in_hse06_ev": 0.47, "below_conduction_edge_in_hse06_ev": 2.3, "above_valence_edge_in_r2scan_ev": -0.11}, {"charges": "+2/0", "above_valence_edge_in_hse06_ev": 0.9, "below_conduction_edge_in_hse06_ev": 1.87, "above_valence_edge_in_r2scan_ev": 0.0}], "vertical_levels": [{"from_charge": "+1", "to_charge": "0", "above_valence_edge_in_hse06_ev": 1.71, "below_conduction_edge_in_hse06_ev": 1.06}], "u_by_charge_in_hse06_ev": {"+1": -0.86}, "states_in_hse06": [{"charge": "+2", "unpaired_electrons": 0, "carriers": "bound", "lowest_of_the_charges_tried_at_fermi_levels": "below 0.90 eV", "correction_included_in_hse06_ev": 0.52, "new_bonds_between_anions": ["O70–O76 at 1.46 Å"], "trapped_pairs": [{"what": "two holes, in a new bond", "mainly_on": [{"atom": "O70", "bonds": "O at 1.46, Zn at 1.95, Ga at 1.95 Å"}, {"atom": "O76", "bonds": "O at 1.46, Zn at 2.05, In at 2.11 Å"}]}], "other_minima": [{"uncorrected_energy_over_this_in_hse06_ev": 2.23, "unpaired_electrons": 0, "carriers": "some spread over the cell"}], "unpaired_electrons_tried_in_either_method": [0], "starts": {"HSE06": 2, "r²SCAN": 17}, "largest_force_ev_per_angstrom": 0.023, "relaxed_positions_of_atoms_that_moved_over_0.15_angstrom": {"Ga1": [4.15, 10.59, 8.86], "Ga3": [8.25, 0.42, 5.64], "Ga4": [5.16, 9.62, 6.28], "Ga8": [3.01, 10.77, 0.9], "Ga11": [8.22, 3.62, 6.36], "Ga15": [8.43, 9.04, 1.6], "In18": [5.53, 10.71, 3.19], "In21": [2.03, 0.31, 6.72], "O31": [9.84, 9.19, 9.14], "O37": [9.19, 3.21, 7.95], "O43": [6.86, 3.65, 4.27], "O49": [4.68, 9.29, 4.46], "O51": [3.97, 11.0, 7.03], "O53": [8.76, 2.24, 5.18], "O58": [6.45, 0.35, 5.21], "O60": [2.92, 0.77, 9.66], "O64": [6.84, 9.05, 2.66], "O67": [6.86, 8.19, 5.64], "O69": [5.91, 9.34, 8.0], "O70": [6.45, 2.06, 1.37], "O76": [7.14, 1.3, 2.41], "O78": [9.61, 10.63, 5.04], "O83": [4.77, 10.38, 1.27], "Zn95": [8.14, 2.93, 3.14], "Zn96": [6.51, 0.81, 10.82], "Zn98": [7.1, 1.7, 8.3]}}, {"charge": "+1", "unpaired_electrons": 1, "carriers": "bound", "correction_included_in_hse06_ev": 0.15, "atoms_with_most_spin": [{"atom": "O76", "spin": 0.87, "bonds": "Ga at 2.07, Zn at 2.12, In at 2.19 Å"}], "other_minima": [{"uncorrected_energy_over_this_in_hse06_ev": 0.23, "unpaired_electrons": 1}], "unpaired_electrons_tried_in_either_method": [1], "starts": {"HSE06": 6, "r²SCAN": 8}, "largest_force_ev_per_angstrom": 0.04, "relaxed_positions_of_atoms_that_moved_over_0.15_angstrom": {"Ga3": [8.23, 0.41, 5.55], "Zn95": [7.68, 2.59, 2.65]}}, {"charge": "0", "unpaired_electrons": 0, "lowest_of_the_charges_tried_at_fermi_levels": "above 0.90 eV", "unpaired_electrons_tried_in_either_method": [0], "starts": {"HSE06": 2, "r²SCAN": 3}, "largest_force_ev_per_angstrom": 0.011}]}